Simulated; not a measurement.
{"formula": "Ni4CuZn7", "space_group": "P-1", "property": "plasma frequency and Fermi velocity", "method": {"name": "r²SCAN", "program": "The DFT code and BoltzTraP2 26.3.1", "known_error": "In our tests on 28 metals, its plasma frequencies missed the measured ones by 13% in the median and were mostly too high, most of all in the magnets Fe and FeSn, at 1.7 and 2.6 times the measured."}, "notes": ["BoltzTraP2 interpolated the bands from 13840 irreducible k-points. The sums over the Fermi surface are at 300 K, without spin–orbit coupling. The plasma frequency is Drude's, unscreened. All electrons are taken to have one mean free path λ, which isn't calculated. Correlations that make electrons heavier are left out."], "structure": {"cell": {"a": 4.58, "b": 5.052, "c": 6.781, "alpha": 75.69, "beta": 73.04, "gamma": 88.24}, "sites": [["Ni", "2i", 0.1684, 0.4228, 0.328], ["Ni", "2i", 0.3267, 0.8339, 0.6694], ["Cu", "1a", 0, 0, 0], ["Zn", "1c", 0, 0.5, 0], ["Zn", "2i", 0.1661, 0.9176, 0.3428], ["Zn", "2i", 0.3306, 0.3351, 0.6568], ["Zn", "2i", 0.4984, 0.7502, 0.9916]], "relaxed_in": "r²SCAN", "starting_structure": "a calculated one from the Alexandria database"}, "values": {"plasma_frequency_eV": 5.55, "rms_fermi_velocity_1e5_m_per_s": 5.92, "resistivity_times_mean_free_path_1e-16_ohm_m2": 10.0, "lowest_plasma_frequency_eV": 4.73, "highest_plasma_frequency_eV": 6.0, "resistivity_times_mean_free_path_along_best_axis_1e-16_ohm_m2": 8.7, "resistivity_times_mean_free_path_along_worst_axis_1e-16_ohm_m2": 12.4}, "ground_state": {"method": "r²SCAN", "program": "dft", "energy_above_hull_meV_per_atom": 66, "magnetic_order": "none"}, "notes_on_the_results": {"notes": ["The plasma frequency is 6.00 eV at 9° from [101], 5.85 at 19° from the normal to the ac plane and 4.73 at 25° from [11−1], with a root mean square of 5.55. On their own k-mesh, these sums have 0.41 states per eV and atom at the Fermi level.", "The resistivity times λ is 8.70 × 10⁻¹⁶ Ω m² at 15° from [101], 9.62 at 16° from b and 12.4 at 19° from [10−1], with a harmonic mean of 10.0."]}, "run_times": {"this_property": ["r²SCAN single point with band energies, 25 runs (12 atoms, 320 k-points): from 21 s (bands at 272 k-points) to 60 s (bands at 1,082 k-points) on 16 vCPUs, summing to 14 min.", "BoltzTraP2, band interpolation and Boltzmann transport, 3 runs (12 atoms, 7 bands): from 7 s (272 irreducible k-points) to 23 s (2,164 irreducible k-points) on 4 vCPUs (Intel Xeon), summing to 40 s.", "BoltzTraP2, band interpolation and Boltzmann transport, 2 runs (12 atoms, 7 bands): 1.8 min (6,410 irreducible k-points) and 8.4 min (13,840 irreducible k-points) on 32 vCPUs.", "Together these used 9.3 vCPU-hours."]}}